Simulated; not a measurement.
{"formula": "NaYS2", "space_group": "R-3m", "property": "large polarons", "method": {"name": "r²SCAN, by Fröhlich's model and Feynman's solution of it, from the band masses, the Born charges and the vibrations at Γ", "program": "dft", "known_error": "In our tests on six simple semiconductors and halides, the electrons' coupling lay within 20% of the value that follows from measurements in five (listed by Devreese, arXiv:cond-mat/0004497) and was half of it in CuCl (whose measured phonon we took from memory), and holes, edges of d or f bands and compounds of Pb, Bi or Po weren't tested."}, "notes": ["Masses are in electron masses, at the polar phonons' energy from each band edge, and α is the Fröhlich coupling. The model leaves out short-range forces, which can trap a carrier whatever its α.", "Here k is in the reciprocal vectors of the cell that is given.", "The remaining notes are on the crystal's structure and ground state.", "The gap in r²SCAN is typically 20 to 30% too narrow, by our tests."], "caution": "The crystal's structure or ground state is in some doubt; see the notes after the results.", "structure": {"cell": {"a": 3.976, "c": 19.862}, "sites": [["Na", "3a", 0, 0, 0], ["Y", "3b", 0, 0, 0.5], ["S", "6c", 0, 0, 0.2428]], "relaxed_in": "r²SCAN", "starting_structure": "a measured one from the Crystallography Open Database"}, "values": {"electron_frohlich_coupling": 1.88, "electron_polaron_binding_meV": 77, "electron_polaron_mass_m_e": 0.85, "hole_frohlich_coupling": 2.29, "hole_polaron_binding_meV": 93, "hole_polaron_mass_m_e": 1.7, "mean_longitudinal_polar_phonon_meV": 40}, "ground_state": {"method": "r²SCAN", "program": "dft", "energy_above_hull_meV_per_atom": 0, "magnetic_order": "none"}, "notes_on_the_results": {"notes": ["ε∞ is 4.74 and ε₀ is 12.2, and 1/ε∞ − 1/ε₀, as a mean over directions, is 0.129. The longitudinal polar modes that screen most lie at about 41 meV.", "Electrons, at the zone-boundary point k = (0, 0.5, 1): the conductivity mass is 0.57, and α uses ⟨√m⟩² = 0.63. Summed over the polar modes, α is 1.88, and with a mean phonon of 40 meV the length √(ħ/2mω) is 12.4 Å. The polaron is bound by 76.8 meV, and its mass is 0.85. With the band's anisotropy, the coupling adds to the polaron's mass, to first order, as α = 2.14 would in a round band. By direction and band, the masses run from about 0.35 to 1.8 or more, so one mass stands for them only roughly.", "Holes, at Γ: the conductivity mass is 1.0, and α uses ⟨√m⟩² = 0.91, over 2 bands. Summed over the polar modes, α is 2.29, and with a mean phonon of 39 meV the length √(ħ/2mω) is 10.3 Å. The polaron is bound by 93.1 meV, and its mass is 1.7. With the band's anisotropy, the coupling adds to the polaron's mass, to first order, as α = 2.69 would in a round band. The bands' mixing, which is left out, would make the polaron heavier. By direction and band, the masses run from about 0.25 to 4.3 or more, so one mass stands for them only roughly.", "Each band within 0.12 eV of an edge is calculated out to 0.4 Å⁻¹ from it, and interpolated smoothly between the calculated directions. The conductivity mass is from the carriers' mean squared speed in those bands, by Boltzmann's weights. Their kT is set to two fifths of the phonons' energy, so that a parabolic band's current would be carried at that energy.", "For the coupling and the range of masses, a band is taken as a parabola in each direction, which understates α and the polaron's mass where it flattens further out. Where it doesn't reach the phonons' energy, the parabola is fitted where it comes nearest to that, and is rough. In the coupling, a split-off band counts by its Boltzmann factor at 300 K, or is left out if it's over 0.04 eV away and flat in some direction. A polaron's mass is the conductivity mass times the factor that Feynman's whole solution gives for the ellipsoid that best fits its band.", "The remaining notes are on the crystal's structure and ground state.", "Learned potentials relaxed some other structures of this formula and put them higher, and DFT didn't calculate them, so one may still be lower."]}, "run_times": {"this_property": ["r²SCAN DFPT Γ-point phonons, permittivity and Born charges with their ground state (4 atoms, 108 k-points, further k-points of its own for the field's response): 18 s on 4 vCPUs (AMD EPYC).", "r²SCAN single point with band energies, 2 runs (4 atoms, 108 k-points): 4 s (bands at 98 k-points) and 6 s (bands at 56 k-points) on 4 vCPUs (AMD EPYC).", "Together these used 1.9 vCPU-minutes."]}}